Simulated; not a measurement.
{"formula": "CaFe4As3", "space_group": "Pnma", "property": "magnetic moments under pressure", "method": {"name": "r²SCAN, from cells of slightly less and more volume with the shape and atoms relaxed, at 0 K", "program": "dft", "known_error": "In our tests of r²SCAN on three strongly magnetic metals, the net moment's fall with pressure was within 12% of the measured one in two of them, but three times too small in YFe₂, and in 29 crystals whose d ln m/d ln V was 1 or more, another meta-GGA found no magnetic order in half, and typically differed by a factor of two in the rest."}, "notes": ["The remaining notes are on the crystal's structure and ground state.", "r²SCAN puts the magnetic metals Cr, Fe and Co too low in energy beside many of their compounds, so one that has been made can seem unstable, most of all where that element is among its competing phases.", "In square sheets of Fe in tetrahedra, r²SCAN gives moments that are too large, and often a gap. Real crystals with such sheets are mostly metals, with smaller moments or, as in FeSe and LiFeAs, no magnetic order.", "r²SCAN can give a metal moments that are too large, or that the real one lacks, and can choose the wrong order."], "structure": {"cell": {"a": 11.844, "b": 3.875, "c": 11.566}, "sites": [["Ca", "4c", 0.1538, 0.25, 0.0766], ["Fe", "4c", 0.1949, 0.25, 0.7927], ["Fe", "4c", 0.1781, 0.25, 0.383], ["Fe", "4c", 0.4368, 0.25, 0.9741], ["Fe", "4c", 0.4739, 0.25, 0.1884], ["As", "4c", 0.1422, 0.25, 0.5921], ["As", "4c", 0.3981, 0.25, 0.7639], ["As", "4c", 0.39, 0.25, 0.3837]], "relaxed_in": "r²SCAN", "starting_structure": "a measured one from the Crystallography Open Database"}, "values": {"log_moment_slope_with_log_volume": 0.64, "hydrostatic_bulk_modulus_GPa": 73.1}, "ground_state": {"method": "r²SCAN", "program": "dft", "energy_above_hull_meV_per_atom": 5, "magnetic_order": "antiferromagnetic"}, "notes_on_the_results": {"notes": ["With 2% less and more volume (steps of 0.02 in ln V), and the shape and atoms relaxed, in the same magnetic order, the pressure changes by +1.53 and −1.40 GPa, which is a bulk modulus of 73.1 GPa. Each 1% of volume changes a by 0.45%, b by 0.26% and c by 0.28%.", "The integral of the spin density's size, which is 1.53 μB per atom, changes by −1.31% when squeezed and by +1.26% when stretched, so d ln m/d ln V is 0.64."]}, "run_times": {"this_property": ["r²SCAN relaxation in a fixed cell, 6 runs (32 atoms, 162 k-points, spin-polarised): from 2.3 min (3 steps) to 4.2 min (5 steps) on 16 vCPUs (AMD EPYC), summing to 20 min."]}}